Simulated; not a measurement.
{"formula": "K2ScHCl6", "space_group": "C2/m", "property": "relaxed structure and formation energy", "method": {"name": "r²SCAN+rVV10", "program": "dft"}, "notes": ["DFT took every step of the relaxation. No distortion of lower symmetry was looked for, except any that an order of spins or orbitals brings, so the crystal may be unstable against one.", "The hull is built from a list of measured and predicted phases of these elements, in the same method. Most of those were relaxed by a learned potential and then loosely by DFT, which in a few left the potential's cell as it was.", "In our tests the cohesive energies of 22 transition metals missed by 0.4 eV per atom on average, and a compound carries its elements' errors in proportion.", "A label such as Cl1 counts that element's sites, in the structure's order.", "Our list of phases has no other structure of this formula, so none was compared.", "The gap of a halide in r²SCAN+rVV10 is typically 25 to 35% too narrow, by our tests."], "caution": "Some of these results are doubtful; see the notes after them.", "structure": {"cell": {"a": 9.184, "b": 11.162, "c": 6.6, "beta": 132.9}, "sites": [["K", "4g", 0, 0.2699, 0], ["Sc", "2c", 0, 0, 0.5], ["H", "2a", 0, 0, 0], ["Cl", "4h", 0, 0.2233, 0.5], ["Cl", "4i", 0.1748, 0, 0.0111], ["Cl", "4i", 0.3187, 0, 0.6344]], "relaxed_in": "r²SCAN+rVV10", "before_relaxation": {"source": "a calculated one from the Alexandria database", "space_group": "P-1", "cell": {"a": 7.008, "b": 7.181, "c": 7.4, "alpha": 115.59, "beta": 106.69, "gamma": 103.36}, "sites": [["K", "2i", 0.3816, 0.207, 0.6929], ["Sc", "1a", 0, 0, 0], ["H", "1g", 0, 0.5, 0.5], ["Cl", "2i", 0.0225, 0.7501, 0.6192], ["Cl", "2i", 0.1666, 0.8275, 0.1867], ["Cl", "2i", 0.3658, 0.284, 0.1362]]}}, "values": {"formation_energy_eV_per_atom": -2.052, "energy_above_hull_meV_per_atom": 34, "cohesive_energy_eV_per_atom": 3.68, "band_gap_eV": 4.26, "gap_is_direct": true, "least_direct_gap_eV": 4.26, "density_g_per_cm3": 2.26, "volume_Å3_per_atom": 24.78, "magnetic_order": "none", "dimensions_of_bonding": 3, "is_polar": false, "nearest_neighbours_Å": {"H–Cl": 1.56, "Sc–Cl": 2.41, "K–Cl": 3.12}, "neighbours": {"K": "8 Cl at 3.12 to 3.39 Å [2 more Cl at 3.98 Å]", "Sc": "6 Cl (2 at 2.41, 2 at 2.49 and 2 at 2.57 Å) [ScCl₆ octahedron]", "H": "2 Cl at 1.56 Å (180° apart)", "Cl1": "1 Sc at 2.49 Å and 4 K (2 at 3.34 and 2 at 3.37 Å)", "Cl2": "1 H at 1.56 Å, 1 Sc at 2.57 Å and 2 K at 3.39 Å", "Cl3": "1 Sc at 2.41 Å and 2 K at 3.12 Å"}, "lowest_mixture_of_other_formulas": [{"formula": "K3ScCl6", "space_group": "P2_1/c", "share_of_atoms": 0.667, "formation_energy_eV_per_atom": -2.438, "structure_is_from": "the Materials Project"}, {"formula": "HCl", "space_group": "Cmc2_1", "share_of_atoms": 0.2, "formation_energy_eV_per_atom": -0.632, "structure_is_from": "the Materials Project"}, {"formula": "ScCl3", "space_group": "R-3", "share_of_atoms": 0.133, "formation_energy_eV_per_atom": -2.51, "structure_is_from": "the Materials Project"}], "energy_above_that_mixture_meV_per_atom": 34}, "notes_on_the_results": {"notes": ["The crystal's relaxation began in space group P-1 with 10 atoms in the primitive cell, and ended within 0.03 Å of the higher symmetry of space group C2/m.", "Started from a learned potential's guess instead, DFT relaxes the crystal into another form, which isn't clearly lower.", "The formation energy is relative to bcc K, hcp Sc (ferromagnetic in r²SCAN+rVV10, unlike the real metal; the moments lower that metal by about 40 meV per Sc atom), H₂ molecules and Cl₂ molecules.", "No moments survive from a start with parallel spins.", "The band gap is direct, at the zone-boundary point k = (0, 1, 0). Here k is in the reciprocal axes of the conventional cell."], "on_the_method": {"known_error": "On compounds with a large volume per atom in our tests, it missed measured formation enthalpies by 0.06 eV per atom and volumes by 1.7% on average. Its competing phases and elements may have used any of our builds. Put on one zero, their energies agreed within 0.13 meV per atom in nine of ten, but about one magnetic run in fifty ended in another state."}}, "run_times": {"relaxation_and_ground_state": ["The learned potential PET-MAD, first guess at the structure, which DFT may not use (10 atoms): 16 s on 4 vCPUs (Intel Xeon).", "r²SCAN+rVV10 single point, 3 runs (10 atoms): from 6 s (36 k-points, spin-polarised) to 9 s (180 k-points) on 16 vCPUs (Intel Xeon), summing to 23 s.", "r²SCAN+rVV10 relaxation, 6 runs (10 atoms): from 4 s (3×3×3 k-mesh, 2 steps) to 18 s (3×3×3 k-mesh, 18 steps) on 16 vCPUs (Intel Xeon), summing to 67 s.", "r²SCAN+rVV10 single point with band energies, 2 runs (10 atoms, 48 k-points): 6 s (bands at 39 k-points) and 8 s (bands at 161 k-points) on 16 vCPUs (Intel Xeon).", "Together these used 29 vCPU-minutes."]}}